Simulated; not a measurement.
{"formula": "Sr2Co(PO4)2", "space_group": "P2_1/c", "property": "band gap and magnetic moments under pressure", "method": {"name": "r²SCAN+U (U = 2.3 eV on Co), from cells of slightly less and more volume with the shape and atoms relaxed, at 0 K", "program": "dft", "known_error": "In our tests of r²SCAN on nine mostly stiff crystals without moments, the gap's dE/d ln V was on average 1.0 eV from the measured one and its dE/dP 7 meV per GPa, though a soft crystal's error per GPa can be many times that, and those tests say nothing of a magnet's slopes."}, "notes": ["The remaining notes are on the crystal's structure and ground state.", "In our tests on oxides, the gap in r²SCAN with a U missed measured ones by 0.5 eV on average, and was about as often too wide as too narrow.", "r²SCAN+U can choose the wrong magnetic order, or give one to a crystal that really has none."], "caution": "Some of these results are doubtful; see the notes after them.", "structure": {"cell": {"a": 11.716, "b": 10.018, "c": 9.068, "beta": 97.35}, "sites": [["Sr", "4e", 0.1515, 0.1497, 0.6677], ["Sr", "4e", 0.1896, 0.728, 0.3376], ["Sr", "4e", 0.4946, 0.6139, 0.6965], ["Co", "2a", 0, 0, 0], ["Co", "4e", 0.3239, 0.1092, 0.3734], ["P", "4e", 0.0417, 0.0699, 0.2928], ["P", "4e", 0.2868, 0.0729, 0.9903], ["P", "4e", 0.3737, 0.6032, 0.0645], ["O", "4e", 0.0207, 0.1549, 0.1452], ["O", "4e", 0.0576, 0.575, 0.7393], ["O", "4e", 0.0657, 0.5843, 0.1296], ["O", "4e", 0.1485, 0.124, 0.3898], ["O", "4e", 0.165, 0.0199, 0.9318], ["O", "4e", 0.2951, 0.7106, 0.1154], ["O", "4e", 0.2918, 0.1281, 0.1478], ["O", "4e", 0.3161, 0.1864, 0.8848], ["O", "4e", 0.3412, 0.0414, 0.6041], ["O", "4e", 0.3605, 0.6043, 0.8913], ["O", "4e", 0.3735, 0.5389, 0.4723], ["O", "4e", 0.5022, 0.132, 0.3637]], "relaxed_in": "r²SCAN+U (U = 2.3 eV on Co)", "starting_structure": "a measured one from the Crystallography Open Database"}, "values": {"gap_slope_with_pressure_meV_per_GPa": -5.7, "gap_slope_with_log_volume_eV": 0.41, "least_direct_gap_slope_with_log_volume_eV": 0.19, "log_moment_slope_with_log_volume": 0.0, "hydrostatic_bulk_modulus_GPa": 72.7}, "ground_state": {"method": "r²SCAN+U", "program": "dft", "energy_above_hull_meV_per_atom": 0, "band_gap_eV": 3.79, "magnetic_order": "ferrimagnetic", "kind_of_order_is_decided_in_this_method": false}, "notes_on_the_results": {"notes": ["With 2% less and more volume (steps of 0.02 in ln V), and the shape and atoms relaxed, in the same magnetic order, the pressure changes by +1.51 and −1.39 GPa, which is a bulk modulus of 72.7 GPa. Each 1% of volume changes a by 0.27%, b by 0.44% and c by 0.33%, and the angles too.", "The r²SCAN+U gap changes by −10 meV when squeezed and by +7 meV when stretched, so dE/d ln V is 0.41 eV and dE/dP is −5.7 meV per GPa.", "The least direct gap changes by −7 meV when squeezed and by 0 meV when stretched, so its dE/d ln V is 0.19 eV and its dE/dP is −2.6 meV per GPa. The two sides differ, so that slope is rough.", "The integral of the spin density's size, which is 0.23 μB per atom, changes by +0.01% when squeezed and by −0.01% when stretched, so d ln m/d ln V is 0.00. The net moment doesn't change.", "A slope of under 1 eV in the volume is within the method's error, so even its sign is unsure.", "The remaining notes are on the crystal's structure and ground state.", "The magnetic order is undecided, since the lowest states are too close to rank with confidence."]}, "run_times": {"this_property": ["r²SCAN+U relaxation in a fixed cell, 7 runs (78 atoms, 40 k-points, spin-polarised): from 6.1 min (3 steps) to 17 min (6 steps) on 16 vCPUs (Intel Xeon), summing to 76 min.", "r²SCAN+U single point with band energies, 3 runs (78 atoms, 40 k-points, bands at 42 k-points, spin-polarised): 6.1 to 9.3 min each on 16 vCPUs (Intel Xeon), summing to 22 min.", "Together these used 26 vCPU-hours."]}}